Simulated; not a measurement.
{"formula": "Lu5Si3", "space_group": "P6_3/mcm", "property": "relaxed structure and formation energy", "method": {"name": "r²SCAN", "program": "dft", "known_error": "On alloys and other crystals with few anions or none in our tests, it missed measured formation enthalpies by 0.05 eV per atom and volumes by 1.5% on average. Its competing phases and elements may have used any of our builds. Put on one zero, their energies agreed within 0.13 meV per atom in nine of ten, but about one magnetic run in fifty ended in another state."}, "notes": ["A learned potential took the relaxation's first steps, and DFT finished it. No distortion of lower symmetry was looked for, except any that an order of spins or orbitals brings, so the crystal may be unstable against one.", "The hull is built from a list of measured and predicted phases of these elements, in the same method. Most of those were relaxed by a learned potential and then loosely by DFT, which in a few left the potential's cell as it was.", "The states at the Fermi level are averaged over about 0.1 eV.", "A label such as Lu1 counts that element's sites, in the structure's order.", "The formation energy is relative to hcp Lu (ferromagnetic in r²SCAN, unlike the real metal; the moments lower that metal by about 25 meV per Lu atom) and diamond Si."], "structure": {"cell": {"a": 8.187, "c": 6.13}, "sites": [["Lu", "4d", "1/3", "2/3", 0], ["Lu", "6g", 0.2419, 0, 0.25], ["Si", "6g", 0.6056, 0, 0.25]], "relaxed_in": "r²SCAN", "before_relaxation": {"source": "a measured one from the Crystallography Open Database", "space_group": "P6_3/mcm", "cell": {"a": 8.2, "c": 6.142}, "sites": [["Lu", "4d", "1/3", "2/3", 0], ["Lu", "6g", 0.2412, 0, 0.25], ["Si", "6g", 0.6045, 0, 0.25]]}}, "values": {"formation_energy_eV_per_atom": -0.762, "energy_above_hull_meV_per_atom": 0, "cohesive_energy_eV_per_atom": 5.22, "band_gap_eV": 0.0, "states_at_fermi_level_per_eV_per_atom": 0.46, "unenhanced_sommerfeld_coefficient_mJ_per_K2_per_mol_of_atoms": 1.08, "density_g_per_cm3": 8.95, "volume_Å3_per_atom": 22.24, "magnetic_order": "none", "dimensions_of_bonding": 3, "is_polar": false, "nearest_neighbours_Å": {"Lu–Si": 2.82}, "neighbours": {"Lu1": "6 Si at 2.95 Å and 8 Lu (2 at 3.06 and 6 at 3.52 Å)", "Lu2": "5 Si (2 at 2.82, 1 at 2.98 and 2 at 3.31 Å) and 10 Lu (2 at 3.43, 4 at 3.52 and 4 at 3.65 Å)", "Si": "9 Lu at 2.82 to 3.31 Å"}, "shortest_distances_of_other_pairs_Å": {"Si–Si": 3.52}, "lowest_mixture_of_other_formulas": [{"formula": "Lu3Si2", "space_group": "P4/mbm", "share_of_atoms": 0.938, "formation_energy_eV_per_atom": -0.738, "structure_is_by_analogy": true}, {"formula": "Lu", "share_of_atoms": 0.062}], "energy_above_that_mixture_meV_per_atom": -70}, "measured": ["Measured at an unlisted temperature: a = 8.200 Å and c = 6.142 Å (Zeitschrift für Naturforschung B 59, 969, 2004; COD 7222809). The relaxed volume is 0.5% smaller. In the measured cell, the relaxed fractional coordinates put every atom within 0.01 Å of its measured place.", "Measured: density 8.884 g/cm³ (X-ray).", "Measured: volume 22.35 Å³/atom (diffraction)."], "notes_on_the_results": {"notes": ["Learned potentials relaxed some other structures of this formula and put them higher, and DFT didn't calculate them. The nearest is in space group I4/mcm, and is estimated to lie about 75 meV per atom higher.", "The relaxed crystal is itself among the listed phases, one from the Materials Project, and the Materials Project or the COD lists a sample in its space group.", "No lower state came from starting with parallel or opposed spins."]}, "run_times": {"relaxation_and_ground_state": ["The learned potential PET-MAD, first guess at the structure, which DFT may not use (16 atoms): 11 s on 4 vCPUs (AMD EPYC).", "r²SCAN single point, 8 runs (16 atoms): from 23 s (150 k-points, light settings) to 56 s (150 k-points, spin-polarised, light settings) on 4 vCPUs (Intel Xeon), summing to 5.3 min.", "r²SCAN single point, 4 runs (spin-polarised, light settings): from 19 s (16 atoms, 150 k-points) to 65 s (32 atoms, 108 k-points) on 16 vCPUs, summing to 2.4 min.", "r²SCAN relaxation (16 atoms, 150 k-points, 5 steps): 10 s on 16 vCPUs (AMD EPYC).", "r²SCAN single point with band energies (16 atoms, 175 k-points, bands at 78 k-points): 22 s on 16 vCPUs (Intel Xeon).", "Together these used 69 vCPU-minutes."]}}